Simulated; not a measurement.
{"material": "amorphous SiO₂/largely crystalline HfO₂ with an oxide layer of 50% Ge and 50% Mo", "family": "dipole layers between amorphous silica and largely crystalline hafnia", "design": {"dopant": "Mo", "codopant": "Ge", "share": 50}, "added_cations_1e14_per_cm2": {"Ge": 3.63, "Mo": 3.63}, "method": "Learned potentials made this structure. NEP89 quenched the two films, and PET-MAD relaxed them, and then, with every mass set to 25 u, melted the middle of the stack at 5000 K, held it at 3200 K for 4.5 ps, cooled it to 1400 K in 9 ps and then to 100 K, and relaxed it. r²SCAN at 500 eV (PAW, Γ point, dipole correction) then relaxed it for up to 12 steps, towards 0.12 eV/Å. Atoms tagged 0 stayed where the potentials put them, and those tagged 2 moved as one body. The undoped stacks' and crystalline oxides' values were calculated beforehand in the DFT code, with the same PAW files. A threshold shift is the vacuum step of a blank, which is the same stack with a layer of HfO₂, less this stack's.", "check_against_measurements": "This method missed its check: for six elements, differences between mean shifts were 0.32 V off, where 0.25 was allowed and predicting no change gives 0.44. That supports a large change's direction, and not its size. The other quantities are unchecked. No measured shift was compared for Ge. No measured shift was compared for Mo.", "limits": "There is no silicon channel, gate metal or fixed charge, and the layer was put at the interface by hand. The potentials have no explicit long-range electrostatics. PET-MAD's energies favour large dipoles more than r²SCAN's do, so it probably exaggerates differences between layers. The slab's free faces can set its gap. The melt's height is fixed by an assumed volume for each oxide, which the added thickness mostly repeats.", "note": "This is one small glass. Its step scatters from glass to glass by 0.6 to 1.2 V, depending on the layer, so only the mean of many is a prediction. A state's shares are as the DFT code divides it among the atoms, and another division would give other shares.", "zero_of_the_shifts": "The blank only adds HfO₂ to HfO₂, which should shift nothing, yet its vacuum step lies 0.26 ± 0.05 V from that of the stack with no layer, for an unknown cause. So the zero of these shifts is unsure by about that much, and those from the blank were mostly more negative than the measured ones.", "threshold_shift_of_all_cells_V": {"mean": -0.362, "standard_error": 0.067, "cells": 127, "mean_from_the_stack_with_no_layer": -0.097}, "r2SCAN": {"vacuum_step_hafnia_less_silica_eV": -1.472, "slab_gap_eV": 2.229, "highest_filled_state_shares": {"O": 0.95, "Si": 0.0, "Hf": 0.04, "Mo": 0.0, "Ge": 0.0}, "lowest_empty_state_shares": {"O": 0.37, "Si": 0.01, "Hf": 0.0, "Mo": 0.6, "Ge": 0.02}, "threshold_shift_V": -0.531, "largest_force_left_eV_per_angstrom": 0.086, "dopants": {"Ge": {"effective_coordination_number": 3.96, "oxygen_bond_angstrom": 1.748, "share_of_its_oxygens_on_Si": 0.53, "share_of_its_oxygens_on_Hf": 0.27}, "Mo": {"effective_coordination_number": 3.96, "oxygen_bond_angstrom": 1.788, "share_of_its_oxygens_on_Si": 0.06, "share_of_its_oxygens_on_Hf": 0.53}}, "Si_O_Si_bridges": 43, "oxygens_on_one_Si": 10, "O_O_bonds": 0}, "structure_from_the_learned_potentials": {"cell_angstrom": [10.5, 10.5, 31.0], "elements": "O O Si O Si Si Si O O O O Si O O O O O O O Si O Si O Si O Si Si O O Si O Si O O O O O Si O O Si O Si Si O O Si O O O O Si Si O O O Si O Si O O O O O O O O Si O Si Si O Hf O O Hf O Hf O O Hf O Hf O O O O O Hf Hf O O Hf O O O O Hf O O Hf O O O O O O O Hf Hf O O O O Hf O Hf O Hf Hf O O Hf Hf Hf O O Hf O O Hf O Hf O O O O Hf O Hf O O O O O Mo O O Ge O O Mo Ge O O Mo O O O Mo O O O O Ge O O O O Ge O O", "tags": "0111000110110110100101010110110110111100010001011111101100011000100111012211111112222121122112112121121111221221212222211222112122222111221121211111111111111111111111111111", "positions_angstrom": [[1.367, 3.552, 9.414], [2.192, 7.444, 14.625], [6.754, 5.014, 9.938], [4.345, 1.923, 13.832], [2.68, 0.043, 7.619], [1.785, 3.06, 7.918], [7.221, 2.867, 6.303], [4.524, 6.32, 15.198], [8.886, 8.573, 11.153], [1.906, 1.447, 7.851], [6.37, 8.928, 11.742], [2.082, 4.328, 16.351], [5.672, 4.278, 9.006], [0.065, 6.38, 13.367], [2.714, 5.503, 17.34], [3.459, 10.0, 8.965], [2.836, 2.329, 11.488], [0.466, 3.497, 6.992], [2.461, 7.602, 8.944], [0.9, 10.333, 13.209], [6.526, 1.433, 5.901], [0.235, 5.662, 11.93], [8.234, 2.994, 7.655], [7.623, 9.58, 10.948], [9.153, 5.465, 6.925], [4.527, 5.324, 11.793], [8.812, 1.135, 12.829], [6.089, 9.77, 7.135], [7.982, 0.509, 11.601], [4.824, 9.197, 12.14], [8.081, 5.749, 9.243], [10.496, 8.452, 11.032], [1.367, 4.516, 11.904], [5.876, 3.805, 6.516], [10.262, 6.985, 15.89], [0.42, 6.886, 10.892], [5.815, 5.923, 10.969], [2.262, 3.713, 10.82], [10.291, 7.312, 8.238], [7.688, 7.738, 7.713], [4.943, 3.433, 7.826], [8.432, 0.464, 14.252], [8.811, 6.591, 8.046], [9.366, 3.856, 6.772], [3.839, 0.305, 6.471], [3.835, 8.443, 11.091], [5.399, 0.698, 6.868], [3.562, 4.674, 10.653], [9.414, 4.865, 11.556], [4.966, 4.247, 12.923], [10.017, 1.195, 16.653], [3.715, 7.221, 14.062], [8.18, 4.088, 12.196], [5.242, 8.067, 8.925], [7.25, 3.826, 10.921], [10.406, 0.961, 12.593], [3.756, 8.474, 9.497], [8.5, 3.417, 5.383], [6.584, 8.789, 8.303], [4.575, 0.28, 11.918], [7.686, 6.122, 15.816], [1.533, 9.385, 7.322], [3.312, 3.668, 7.616], [7.314, 9.8, 9.352], [4.456, 8.607, 13.628], [0.505, 9.265, 9.715], [5.182, 1.82, 8.058], [0.85, 6.517, 14.755], [8.5, 2.696, 12.914], [3.526, 1.32, 12.579], [1.046, 8.33, 8.501], [0.787, 9.011, 12.305], [8.41, 9.67, 24.083], [4.912, 0.605, 25.61], [9.04, 6.902, 18.36], [10.252, 8.366, 21.459], [1.296, 6.923, 21.084], [3.122, 8.109, 21.486], [6.661, 9.676, 20.216], [4.906, 6.993, 21.757], [9.998, 3.125, 21.256], [10.157, 5.537, 23.801], [1.405, 4.418, 24.087], [3.16, 0.282, 23.798], [3.158, 5.529, 23.792], [10.314, 4.804, 19.949], [10.16, 0.287, 23.79], [3.419, 6.929, 19.672], [9.609, 2.927, 17.49], [6.66, 7.005, 25.183], [1.408, 0.604, 25.611], [8.394, 4.305, 21.771], [4.732, 0.336, 20.309], [1.405, 3.046, 25.561], [7.608, 5.008, 13.402], [1.279, 7.522, 18.346], [4.904, 3.047, 25.565], [6.658, 2.816, 21.549], [3.157, 3.003, 23.605], [5.04, 1.694, 21.827], [8.474, 0.277, 20.142], [8.407, 5.857, 25.617], [6.846, 7.994, 17.32], [9.663, 2.111, 19.493], [3.125, 4.453, 20.031], [1.486, 9.331, 22.037], [10.158, 8.26, 23.604], [6.658, 8.258, 23.6], [6.773, 8.126, 21.46], [10.159, 7.007, 25.189], [4.909, 5.856, 25.606], [8.173, 4.327, 18.229], [10.16, 3.011, 23.603], [8.68, 7.044, 21.287], [3.16, 7.002, 25.18], [3.159, 8.255, 23.596], [10.16, 1.754, 25.185], [6.66, 0.286, 23.793], [6.66, 1.752, 25.188], [3.262, 2.969, 21.457], [8.399, 1.725, 21.642], [8.41, 0.604, 25.611], [1.409, 9.669, 24.082], [3.159, 1.752, 25.189], [8.274, 5.526, 19.942], [4.922, 4.254, 21.926], [8.408, 8.299, 25.556], [1.647, 5.718, 19.493], [4.908, 8.297, 25.554], [8.411, 3.046, 25.558], [4.908, 4.414, 24.086], [6.66, 5.533, 23.795], [8.409, 4.421, 24.088], [4.716, 9.498, 21.893], [6.095, 3.772, 15.453], [6.635, 6.765, 19.942], [1.411, 8.297, 25.555], [4.91, 9.668, 24.082], [6.515, 4.22, 20.02], [4.917, 5.644, 20.255], [1.411, 5.856, 25.612], [4.947, 10.332, 18.255], [6.654, 3.007, 23.607], [5.373, 5.427, 18.044], [7.909, 0.029, 18.142], [8.611, 7.348, 16.733], [6.481, 1.761, 19.685], [9.998, 9.573, 19.939], [9.57, 0.031, 15.512], [3.134, 1.527, 20.19], [6.26, 10.361, 15.843], [6.435, 3.119, 18.286], [4.327, 6.239, 16.96], [3.094, 9.426, 19.855], [3.962, 7.972, 17.183], [6.448, 9.81, 17.417], [0.478, 9.907, 14.707], [1.362, 3.597, 21.891], [4.855, 2.828, 17.788], [2.606, 8.707, 18.217], [2.372, 0.41, 13.227], [9.068, 3.738, 15.668], [3.667, 6.367, 12.693], [3.33, 3.594, 15.63], [4.654, 3.493, 14.475], [1.021, 3.652, 17.357], [1.309, 5.028, 15.125], [8.444, 9.486, 21.987], [8.826, 9.083, 16.209], [7.665, 4.473, 15.054], [1.994, 9.974, 17.32], [7.461, 2.212, 17.217]]}, "structure_after_r2SCAN": {"cell_angstrom": [10.5, 10.5, 31.0], "elements": "O O Si O Si Si Si O O O O Si O O O O O O O Si O Si O Si O Si Si O O Si O Si O O O O O Si O O Si O Si Si O O Si O O O O Si Si O O O Si O Si O O O O O O O O Si O Si Si O Hf O O Hf O Hf O O Hf O Hf O O O O O Hf Hf O O Hf O O O O Hf O O Hf O O O O O O O Hf Hf O O O O Hf O Hf O Hf Hf O O Hf Hf Hf O O Hf O O Hf O Hf O O O O Hf O Hf O O O O O Mo O O Ge O O Mo Ge O O Mo O O O Mo O O O O Ge O O O O Ge O O", "tags": "0111000110110110100101010110110110111100010001011111101100011000100111012211111112222121122112112121121111221221212222211222112122222111221121211111111111111111111111111111", "positions_angstrom": [[1.367, 3.552, 9.414], [2.151, 7.591, 14.565], [6.736, 5.041, 9.939], [4.313, 2.046, 13.874], [2.68, 0.043, 7.619], [1.785, 3.06, 7.918], [7.221, 2.867, 6.303], [4.481, 6.489, 15.186], [8.903, 8.674, 11.203], [1.906, 1.447, 7.851], [6.375, 9.011, 11.751], [2.105, 4.522, 16.386], [5.672, 4.278, 9.006], [0.036, 6.434, 13.358], [2.693, 5.752, 17.35], [3.459, 10.0, 8.965], [2.86, 2.418, 11.496], [0.466, 3.497, 6.992], [2.461, 7.602, 8.944], [0.913, 10.417, 13.189], [6.526, 1.433, 5.901], [0.227, 5.717, 11.925], [8.234, 2.994, 7.655], [7.629, 9.654, 10.952], [9.153, 5.465, 6.925], [4.497, 5.413, 11.776], [8.824, 1.224, 12.775], [6.089, 9.77, 7.135], [7.965, 0.61, 11.558], [4.829, 9.303, 12.127], [8.081, 5.749, 9.243], [10.506, 8.507, 11.058], [1.358, 4.57, 11.901], [5.876, 3.805, 6.516], [10.237, 7.157, 15.841], [0.422, 6.945, 10.899], [5.794, 5.979, 10.94], [2.256, 3.774, 10.815], [10.291, 7.312, 8.238], [7.688, 7.738, 7.713], [4.943, 3.433, 7.826], [8.45, 0.548, 14.197], [8.811, 6.591, 8.046], [9.366, 3.856, 6.772], [3.839, 0.305, 6.471], [3.847, 8.526, 11.087], [5.399, 0.698, 6.868], [3.53, 4.767, 10.631], [9.412, 4.93, 11.516], [4.928, 4.349, 12.915], [9.995, 1.453, 16.573], [3.677, 7.35, 14.024], [8.189, 4.168, 12.191], [5.242, 8.067, 8.925], [7.227, 3.874, 10.947], [10.41, 1.004, 12.52], [3.756, 8.474, 9.497], [8.5, 3.417, 5.383], [6.584, 8.789, 8.303], [4.6, 0.391, 11.93], [7.64, 6.347, 15.801], [1.533, 9.385, 7.322], [3.312, 3.668, 7.616], [7.314, 9.8, 9.352], [4.44, 8.724, 13.606], [0.505, 9.265, 9.715], [5.182, 1.82, 8.058], [0.827, 6.647, 14.734], [8.557, 2.79, 12.903], [3.544, 1.421, 12.598], [1.046, 8.33, 8.501], [0.817, 9.066, 12.322], [8.434, 10.047, 24.092], [4.936, 0.983, 25.619], [9.067, 7.149, 18.336], [10.282, 8.727, 21.471], [1.316, 7.295, 21.082], [3.146, 8.482, 21.492], [6.682, 9.989, 20.218], [4.928, 7.361, 21.753], [10.03, 3.469, 21.256], [10.181, 5.915, 23.81], [1.429, 4.796, 24.096], [3.184, 0.659, 23.807], [3.182, 5.907, 23.801], [10.355, 5.145, 19.958], [10.184, 0.664, 23.799], [3.445, 7.294, 19.664], [9.62, 3.162, 17.477], [6.684, 7.383, 25.192], [1.432, 0.981, 25.62], [8.421, 4.654, 21.772], [4.748, 0.69, 20.309], [1.429, 3.424, 25.57], [7.62, 5.13, 13.364], [1.324, 7.899, 18.333], [4.928, 3.425, 25.574], [6.689, 3.169, 21.572], [3.181, 3.381, 23.614], [5.071, 2.048, 21.83], [8.496, 0.617, 20.169], [8.431, 6.235, 25.626], [6.861, 8.263, 17.311], [9.673, 2.421, 19.5], [3.132, 4.833, 20.066], [1.514, 9.704, 22.042], [10.182, 8.638, 23.613], [6.682, 8.636, 23.609], [6.811, 8.462, 21.467], [10.183, 7.385, 25.198], [4.933, 6.234, 25.615], [8.219, 4.588, 18.255], [10.184, 3.388, 23.612], [8.72, 7.396, 21.271], [3.184, 7.38, 25.189], [3.183, 8.633, 23.605], [10.184, 2.132, 25.194], [6.684, 0.664, 23.802], [6.684, 2.13, 25.197], [3.289, 3.331, 21.46], [8.428, 2.077, 21.672], [8.434, 0.982, 25.62], [1.433, 10.047, 24.091], [3.183, 2.13, 25.198], [8.306, 5.854, 19.937], [4.953, 4.616, 21.931], [8.432, 8.677, 25.565], [1.668, 6.095, 19.493], [4.932, 8.675, 25.563], [8.435, 3.423, 25.568], [4.932, 4.792, 24.095], [6.684, 5.911, 23.804], [8.433, 4.799, 24.097], [4.726, 9.876, 21.901], [6.093, 3.958, 15.419], [6.672, 7.091, 19.96], [1.435, 8.675, 25.564], [4.934, 10.046, 24.091], [6.532, 4.55, 20.02], [4.939, 6.004, 20.252], [1.435, 6.234, 25.621], [4.986, 10.599, 18.263], [6.678, 3.385, 23.616], [5.369, 5.758, 18.051], [7.956, 0.327, 18.164], [8.607, 7.571, 16.711], [6.54, 2.074, 19.711], [10.025, 9.932, 19.952], [9.59, 0.226, 15.483], [3.176, 1.903, 20.179], [6.322, 10.631, 15.87], [6.46, 3.418, 18.316], [4.298, 6.507, 16.947], [3.122, 9.783, 19.853], [3.97, 8.245, 17.131], [6.506, 10.084, 17.444], [0.494, 10.064, 14.707], [1.384, 3.918, 21.895], [4.863, 3.147, 17.862], [2.678, 9.05, 18.202], [2.383, 0.498, 13.208], [9.054, 3.984, 15.676], [3.643, 6.468, 12.668], [3.359, 3.787, 15.678], [4.639, 3.631, 14.487], [1.038, 3.837, 17.371], [1.329, 5.185, 15.144], [8.465, 9.845, 21.994], [8.893, 9.315, 16.274], [7.648, 4.703, 15.044], [2.098, 10.323, 17.299], [7.438, 2.492, 17.221]]}, "run_times": ["melt and quench of 2 cells with the learned potential PET-MAD, 64 runs (172 atoms): 2,213 to 8,244 s each on 4 vCPUs (AMD EPYC, Intel Xeon).", "r²SCAN relaxation, 128 runs (172 atoms): 115 to 1,035 s each on 16 vCPUs (AMD EPYC, Intel Xeon).", "HSE06 single point, 4 runs (172 atoms): 483 to 725 s each on 16 vCPUs (AMD EPYC, Intel Xeon)."]}